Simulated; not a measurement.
{"formula": "LaRhIn5", "space_group": "P4/mmm", "property": "electric field gradients and quadrupole couplings", "method": {"name": "r²SCAN", "program": "dft", "known_error": "In our tests on 74 crystals, 83 quadrupole couplings of various elements lay typically 10% from the measured ones, and within 25% four times in five, though small ones can be far off."}, "notes": ["The gradients are for atoms at rest. Vzz is the tensor's principal value of largest size. A coupling is the size of eQVzz/h, for the isotope's tabulated quadrupole moment Q (Stone, IAEA, INDC(NDS)-0833, 2021). A site's number counts its element's sites in the structure's order.", "Spin–orbit coupling is left out, which can move the gradients at and beside In. In our tests it moved some heavy elements' by next to nothing, and Bi's in Bi₂Se₃ by over half."], "caution": "Some of these results are doubtful; see the notes after them.", "structure": {"cell": {"a": 4.708, "c": 7.628}, "sites": [["La", "1a", 0, 0, 0], ["Rh", "1b", 0, 0, 0.5], ["In", "1c", 0.5, 0.5, 0], ["In", "4i", 0, 0.5, 0.3082]], "relaxed_in": "r²SCAN", "starting_structure": "a calculated one from the Materials Project"}, "values": {"sites": {"La": {"Vzz_1e21_V_per_m2": -0.35, "asymmetry": 0.0, "isotope": "139La", "quadrupole_coupling_size_MHz": 1.75, "highest_NQR_line_MHz": 0.375}, "Rh": {"Vzz_1e21_V_per_m2": -0.96, "asymmetry": 0.0}, "In1": {"Vzz_1e21_V_per_m2": 7.95, "asymmetry": 0.0, "Vzz_axis": "along c", "isotope": "115In", "quadrupole_coupling_size_MHz": 148, "highest_NQR_line_MHz": 24.7}, "In2": {"Vzz_1e21_V_per_m2": 20.8, "asymmetry": 0.39, "Vzz_axis": "at right angles to c", "isotope": "115In", "quadrupole_coupling_size_MHz": 389, "highest_NQR_line_MHz": 64.0}}}, "ground_state": {"method": "r²SCAN", "program": "dft", "energy_above_hull_meV_per_atom": 0, "magnetic_order": "none"}, "notes_on_the_results": {"notes": ["By Löwdin's projections, In1's p orbital along the axis of Vzz holds 0.61 electrons, and the two across it 0.69 each on average; In2's p orbital along the axis of Vzz holds 0.48 electrons, and the two across it 0.72 each on average. These counts move charge from anions to cations, so they compare only between sites with like neighbours, and to about 0.03 electron. They can explain a change of tens of percent in a gradient, but no smaller one.", "At La and Rh, a coarser mesh of k-points may change the gradient by up to a quarter, or by 0.04 × 10²¹ V/m² where it is small."]}, "run_times": {"this_property": ["r²SCAN single point with electric field gradients (7 atoms, 2,268 k-points): 16 s on 16 vCPUs (AMD EPYC).", "r²SCAN single point with electric field gradients (7 atoms, 1,210 k-points): 13 s on 4 vCPUs (AMD EPYC).", "r²SCAN single point (7 atoms, 512 k-points): 8 s on 4 vCPUs (AMD EPYC).", "Together these used 5.7 vCPU-minutes."]}}